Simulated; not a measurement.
{"formula": "La4MnOSe6", "space_group": "P6_3mc", "property": "thermal expansion", "method": {"name": "the quasi-harmonic approximation to first order (Grüneisen's relation), by finite displacements in r²SCAN", "program": "The DFT code for the forces and stresses, with our own scripts for the phonons and their sums", "known_error": "In our test of r²SCAN on 31 insulators without moments, mostly simple and all bonded in three dimensions, the mean coefficient near 300 K was typically 9% from the measured one, and nine in ten were within 20%, while the seven whose axes were compared, all uniaxial, were typically 1 × 10⁻⁶/K off along an axis and 4 at worst, which a crystal that expands more may exceed."}, "notes": ["The phonons are frozen waves at 2 special wavevectors, in supercells of up to 48 atoms, with the crystal pulled and pushed by up to 0.8%.", "The modes and the stiffness are kept as at 0 K, so above 300 K a real crystal's coefficient usually rises further than these do.", "The full quasi-harmonic approximation, which lets the crystal soften as it swells, tends to overshoot in insulators. Here the full approximation takes each frequency as a straight line in the strain. In our test on seven cubic crystals, a fifth to a third of its rise over the first-order value came from that simplification.", "The listed modes are at the volume of 0 K, and their Grüneisen parameters are for pressure from all sides. A single mode's is less sure than a group's, above all at a low frequency.", "Left out are defects, melting and other changes of phase, and any anharmonicity beyond the modes' shift with strain.", "The spins are held in their order of 0 K at every temperature, so the change of volume as that order is lost, as in Invar, is left out too, as is their heat capacity.", "Heat's excitation of an ion's low-lying d or f levels isn't calculated, so where such levels are unequally filled the axes can be far off.", "A mean coefficient is over the directions, and at one temperature unless a range is named. The bulk moduli are Reuss's bound. Those at 0 and 300 K are the static lattice's at those temperatures' volumes, so they have only the softening that comes from swelling. The modes are grouped by frequency, and their Grüneisen parameters are weighted by heat capacity. Those, the thermal pressures and any compliances are at the volume of 0 K with zero-point motion, and the mean coefficient is the thermal pressure over three times the modulus there.", "The remaining notes are on the crystal's structure and ground state.", "r²SCAN can choose the wrong magnetic order, or give one to a crystal that really has none."], "caution": "Some of these results are doubtful; see the notes after them.", "values": {"mean_linear_expansion_at_300_K_1e-6_per_K": 14.1, "expansion_by_axis_at_300_K_1e-6_per_K": {"a": 15.3, "b": 15.3, "c": 11.7}, "thermal_pressure_by_axis_at_300_K_MPa_per_K": {"a": 2.9, "b": 2.9, "c": 2.6}, "compliances_at_0_K_per_TPa": {"S11 + S12": 7.83, "S13": -2.86, "S33": 10.8}, "mean_linear_expansion_by_temperature_1e-6_per_K": {"100 K": 11.3, "200 K": 13.5, "300 K": 14.1, "400 K": 14.3, "500 K": 14.4, "700 K": 14.5, "1000 K": 14.6, "1300 K": null}, "mean_linear_expansion_from_300_to_1000_K_1e-6_per_K": 14.5, "fully_quasi_harmonic_expansion_at_300_K_1e-6_per_K": 15.6, "mean_gruneisen_parameter_at_300_K": 1.76, "mean_frequency_by_third_of_the_modes_cm-1": {"lowest": 69, "middle": 127, "highest": 212}, "gruneisen_parameter_by_third_of_the_modes": {"lowest": 2.3, "middle": 1.5, "highest": 1.4}, "part_of_mean_expansion_by_third_of_the_modes_1e-6_per_K": {"lowest": 6.4, "middle": 4.2, "highest": 3.6}, "thermal_pressure_at_300_K_MPa_per_K": 2.8, "zero_point_swelling_percent_of_volume": 0.38, "volume_at_300_K_Å3_per_atom": 25.06, "density_at_300_K_g_per_cm3": 6.08, "static_bulk_modulus_GPa": 68, "bulk_modulus_at_0_K_GPa": 67, "bulk_modulus_at_300_K_GPa": 64, "heat_capacity_at_constant_pressure_at_300_K_J_per_K_mol_atoms": 24.4, "specific_heat_at_300_K_J_per_g_K": 0.266, "calculated_wavevectors": [{"at": "M", "percent_of_zone": 50.0, "modes_as_cm-1_and_gruneisen_parameter": [[23, 4.6], [34, 4.5], [34, 4.6], [35, 2.5], [45, 2.3], [48, 2.5], [50, 1.3], [54, 3.4], [60, 2.9], [64, 3.2], [66, 1.9], [71, 2.2], [74, 1.7], [77, 1.4], [78, 1.9], [83, 2.2], [85, 1.4], [86, 2.7], [87, 1.2], [92, 2.0], [94, 1.1], [98, 1.3], [102, 2.0], [102, 1.2], [106, 1.2], [107, 1.4], [110, 1.6], [111, 1.9], [118, 1.7], [119, 0.9], [120, 1.5], [122, 1.5], [123, 1.9], [123, 2.2], [124, 1.9], [124, 1.4], [128, 1.6], [129, 1.0], [131, 1.3], [132, 1.4], [132, 1.1], [134, 1.3], [136, 0.9], [138, 0.9], [146, 1.9], [146, 1.6], [151, 1.0], [151, 1.5], [152, 1.2], [152, 1.7], [152, 1.0], [153, 1.4], [157, 1.7], [159, 2.5], [165, 1.4], [165, 2.1], [168, 2.3], [168, 1.2], [172, 2.18], [173, 1.43], [174, 0.62], [178, 1.05], [180, 0.87], [187, 1.06], [201, 1.33], [209, 1.35], [325, 1.25], [326, 1.26], [333, 1.58], [343, 1.51], [346, 1.46], [363, 1.39]]}, {"at": "L", "percent_of_zone": 50.0, "modes_as_cm-1_and_gruneisen_parameter": [[27, 7.0], [27, 7.0], [31, 3.7], [31, 3.7], [54, 3.1], [54, 3.1], [62, 1.7], [62, 1.7], [64, 1.8], [64, 1.8], [71, 1.1], [71, 1.1], [78, 1.5], [78, 1.5], [82, 1.1], [82, 1.1], [89, 1.4], [89, 1.4], [90, 1.7], [90, 1.7], [97, 1.8], [97, 1.8], [100, 1.5], [100, 1.5], [102, 1.6], [102, 1.6], [113, 1.4], [113, 1.4], [115, 1.7], [115, 1.7], [118, 1.7], [118, 1.7], [122, 2.0], [122, 2.0], [126, 1.6], [126, 1.6], [129, 1.9], [129, 1.9], [134, 1.8], [134, 1.8], [137, 1.6], [137, 1.6], [138, 1.5], [138, 1.5], [144, 1.3], [144, 1.3], [145, 1.3], [145, 1.3], [146, 1.5], [146, 1.5], [156, 1.4], [156, 1.4], [158, 1.4], [158, 1.4], [159, 2.2], [159, 2.2], [164, 1.2], [164, 1.2], [173, 1.86], [173, 1.86], [176, 0.75], [176, 0.75], [181, 1.05], [181, 1.05], [205, 1.21], [205, 1.21], [331, 1.36], [331, 1.36], [338, 1.54], [338, 1.54], [354, 1.29], [354, 1.29]]}]}, "measured": ["Measured: volume 24.31 Å³/atom (diffraction)."], "structure": {"cell": {"a": 9.814, "c": 7.114}, "sites": [["La", "2b", "1/3", "2/3", 0], ["La", "6c", 0.1999, 0.8001, 0.4524], ["Mn", "2a", 0, 0, 0.2789], ["O", "2b", "1/3", "2/3", 0.3362], ["Se", "6c", 0.1247, 0.8753, 0.0552], ["Se", "6c", 0.47, 0.53, 0.7373]], "relaxed_in": "r²SCAN", "starting_structure": "a measured one from the Crystallography Open Database"}, "ground_state": {"method": "r²SCAN", "program": "dft", "energy_above_hull_meV_per_atom": 5, "magnetic_order": "antiferromagnetic"}, "notes_on_the_results": {"notes": ["As a check, a set that samples the zone more coarsely (one special wavevector, in a supercell of 48 atoms) gives a mean coefficient of 13.8 × 10⁻⁶/K and a mean Grüneisen parameter of 1.73, both at 300 K. Along an axis the two sets' coefficients differ by up to 0.4 × 10⁻⁶/K. Both sets were chosen by the learned potential PET-OMat, which gives 18.9 × 10⁻⁶/K for the mean coefficient at 300 K, on a structure that the potential relaxed and DFT didn't.", "By 1300 K its length along an axis has changed by over 1.7%, beyond which this first-order theory isn't trusted. At face value, and if the crystal stays solid, its mean coefficient is 14.6 × 10⁻⁶/K at 1300 K, which isn't counted as a result.", "In the coarser set of wavevectors, the Grüneisen parameters of the groups of modes differ by up to 0.26, and their mean frequencies by up to 1%.", "No mode at these wavevectors has a negative Grüneisen parameter.", "In DFT the crystal has no imaginary mode at the wavevectors that were calculated for these numbers, near the volume that zero-point motion gives it. It is stable throughout the zone in the learned potential PET-OMat, on a structure that the potential relaxed and DFT didn't.", "A separate calculation of its harmonic spectrum, by frozen waves, found no imaginary mode at its own wavevectors.", "The remaining notes are on the crystal's structure and ground state.", "Without a U, the gap in r²SCAN of a compound with moments on an open d shell can be several times too narrow."]}, "run_times": {"this_property": ["The learned potential PET-OMat, relaxation, and quasi-harmonic phonons in supercells (24-atom unit cell): 2.7 min on 4 vCPUs (Intel Xeon).", "r²SCAN single point, 230 runs (spin-polarised): from 24 s (24 atoms, 80 k-points) to 9.2 min (48 atoms, 24 k-points) on 16 vCPUs, summing to 14 h.", "Together these used 224 vCPU-hours."]}}